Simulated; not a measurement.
{"formula": "V2O5", "space_group": "Cc", "property": "doping limits", "method": {"name": "r²SCAN supercells of the charged native defects, at one k-point, corrected for their size, and set against HSE06's band edges", "program": "VASP 6.6.1, with our DFT code for the band edges and the permittivity, and pydefect 0.10.1 for the correction", "known_error": "Where two crystals' limits differed by 0.75 eV or more, the one with the lower value had reached the higher measured carrier density in 26 of 26 p-type pairs, mostly against three oxides, and 36 of 47 n-type ones, and in wide gaps the limits can be too hopeful by 0.7 eV or more."}, "notes": ["A limit is the Fermi level at which the first of these native defects costs nothing, and says nothing of whether a dopant dissolves or is shallow.", "Aligned by the mean electrostatic potential, HSE06's valence-band top lies 0.62 eV below r²SCAN's, and its conduction-band bottom 0.49 eV above r²SCAN's, whose gap is 1.86 eV with the supercell's settings. HSE06 can make a gap this wide too narrow, and both limits too hopeful. In our tests the limits were up to 0.7 eV too hopeful in main-group oxides and nitrides, and the gaps fell shortest in salts, while those of titanates and a tantalate were about right. The chemical potentials are bounded by the crystal's competing phases, calculated in our DFT code with r²SCAN at 0 K, and by O₂ at 1000 K and 1 bar, with free energies from CODATA and the NIST-JANAF tables. Any lower form of its own formula is ignored.", "The remaining notes are on the crystal's structure and ground state.", "The gap in r²SCAN is typically 20 to 30% too narrow, by our tests."], "caution": "Some of these results are doubtful; see the notes after them.", "values": {"host_band_gap_eV": 2.98, "p_type_limit_above_valence_band_eV": 2.0, "n_type_limit_below_conduction_band_eV": -0.46, "growth_for_these_limits": "the best for each doping", "are_only_lower_bounds": true}, "structure": {"cell": {"a": 7.603, "b": 7.31, "c": 7.568, "beta": 116.41}, "sites": [["V", "4a", 0, 0.1266, 0], ["V", "4a", 0.2024, 0.2708, 0.7061], ["O", "4a", 0.1191, 0.2632, 0.9038], ["O", "4a", 0.1623, -0.0197, 0.1732], ["O", "4a", 0.3306, 0.5039, 0.3222], ["O", "4a", 0.3906, 0.245, 0.6119], ["O", "4a", 0.5167, 0.1575, 0.0203]], "relaxed_in": "r²SCAN", "starting_structure": "a calculated one from the Open Quantum Materials Database"}, "ground_state": {"method": "r²SCAN", "program": "our DFT code", "energy_above_hull_meV_per_atom": 15, "magnetic_order": "none"}, "notes_on_the_results": {"notes": ["The limits are from vacancies of V and O; the vacancy of a whole VO₄ ion; interstitial V and O; the antisites O on V and V on O. Of the sites of O, only three were calculated. Net charges are in brackets, with any spin. With its electrons paired, each is taken at its usual charges, or, if it has none, at growing charges of both signs, up to one that is too great for it, and beyond 4 only as far as its ions' full charges lead. Unpaired electrons are tried where one of those states has a level for them. A listed state needn't be the defect's stable one anywhere in the gap, and at a high charge may include carriers that the host traps beside it. No molecular ion was calculated as an interstitial. The supercell has 70 atoms, and its images lie 10.5 Å apart. There, at one mean-value k-point, away from Γ, VASP relaxed 76 defect structures with PBEsol, and then, with r²SCAN, each defect's best at each charge that it held. A relaxation stops, often at its first step in the second functional, once it is predicted to gain under 4 meV more in the first or 8 meV in the second, and that gain is counted. One that runs out of steps may have up to 50 meV left. The size correction (after Kumagai and Oba) uses a static permittivity of 16 to 34 by axis.", "p-type limit: 2.00 eV, counted from the valence-band top into the gap. With the Fermi level there, the O vacancy (2+) costs nothing. This is in the growth that favours p-type doping most, with chemical potentials, counted from the elements at 0 K, of −5.87 eV for V and −1.10 eV for O, in equilibrium with O₂ gas at 1000 K and 1 bar.", "In that growth, with the Fermi level at the valence-band top, the formation energies, in the order in which the donors would pin it, are −3.99 eV for the O vacancy (2+), −7.84 eV for V on O (4+, spin 3/2), −9.68 eV for interstitial V (5+), −5.64 eV for the VO₄ vacancy (3+), −12.30 eV for V on O (7+), −0.72 eV for V on O (3+), 2.79 eV for O on V (4+, spin 3/2), 3.35 eV for O on V (3+), 4.60 eV for O on V (2+, spin 1/2) and 6.28 eV for O on V (+). For a lower form of O on V (4+, spin 3/2) and V on O (5+) there is only a rough estimate from PBEsol, by which each would pin the Fermi level later. Around the O vacancy (2+), one V atom nearby moves 1.0 Å away from the site, and then has 5 O at 1.66 to 1.95 Å.", "n-type limit: −0.46 eV, counted from the conduction-band bottom into the gap, and so inside the band. Only with the Fermi level there would interstitial O (2−) cost nothing. In a gap this wide, the error in that edge leaves it open whether n-type doping is hindered. This is in the growth that favours n-type doping most, with chemical potentials, counted from the elements at 0 K, of −5.51 eV for V and −1.24 eV for O, in equilibrium with solid V₆O₁₃ from the Materials Project.", "In that growth, with the Fermi level at the conduction-band bottom, the formation energies, in the order in which the acceptors would pin it, are 0.92 eV for interstitial O (2−), 2.46 eV for the V vacancy (5−), 3.54 eV for the V vacancy (4−, spin 1/2), 5.55 eV for O on V (5−), 5.09 eV for O on V (4−, spin 1/2), 5.34 eV for O on V (3−), 2.18 eV for interstitial O (−, spin 1/2), 5.95 eV for O on V (2−, spin 1/2) and 7.18 eV for O on V (−). Where a defect costs more at a greater charge, by these energies it never takes that charge with the Fermi level in the gap. Interstitial O (2−) has 1 V at 1.64 Å.", "V on O (+), V on O (6+), O on V (7−), O on V (6−) and V on O (−) are left out, since each doesn't hold that charge here, and gives electrons to the conduction band or to distant atoms. Whether a defect holds a charge was tested only in PBEsol or r²SCAN, so a state that is left out might be held with the Fermi level between r²SCAN's band edge and HSE06's. The n-type limit lies beyond r²SCAN's own band edge, so such a state could pin the Fermi level sooner. A hole or an electron in a wide orbital that is made of a band's own states is taken to move with that band's edge from r²SCAN to HSE06. The formation energies above include that change, which is 0.99 eV for V on O (3+).", "A self-trapped electron in the perfect crystal, which isn't counted here, costs nothing with the Fermi level 0.19 eV below the conduction-band bottom, so by this method it pins the Fermi level there first.", "The remaining notes are on the crystal's structure and ground state.", "The crystal lies 15 meV per atom above another structure of this formula, one from our own calculations in space group P4/n."]}, "run_times": {"this_property": ["Our DFT code, r²SCAN single point (14 atoms, 63 k-points): 11 s on 4 vCPUs (AMD EPYC).", "Our DFT code, HSE06 single point with band energies (14 atoms, 63 k-points, bands at 2 k-points): 73 s on 16 vCPUs (AMD EPYC).", "Our DFT code, r²SCAN single point with band energies (14 atoms, 96 k-points, bands at 4 k-points): 15 s on 4 vCPUs (AMD EPYC).", "Our DFT code, r²SCAN DFPT Γ-point phonons, permittivity and Born charges with their ground state (14 atoms, 100 k-points, further k-points of its own for the field's response): 50 s on 16 vCPUs (AMD EPYC).", "pydefect, finite-size charge corrections, 97 runs: 2 to 4 s each on 4 vCPUs (AMD EPYC), summing to 4.1 min.", "Its runs, timed or not, include those on the perfect crystal, and any on an element, but not those behind its hull of competing phases."]}}